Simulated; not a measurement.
{"material": "amorphous SiO₂/largely crystalline HfO₂ with an oxide layer of 75% Ga and 25% Be", "family": "dipole layers between amorphous silica and largely crystalline hafnia", "design": {"dopant": "Be", "codopant": "Ga", "share": 75}, "added_cations_1e14_per_cm2": {"Be": 1.81, "Ga": 5.44}, "method": "Learned potentials made this structure. NEP89 quenched the two films, and PET-MAD relaxed them, and then, with every mass set to 25 u, melted the middle of the stack at 5000 K, held it at 3200 K for 4.5 ps, cooled it to 1400 K in 9 ps and then to 100 K, and relaxed it. r²SCAN at 500 eV (PAW, Γ point, dipole correction) then relaxed it for up to 12 steps, towards 0.12 eV/Å. Atoms tagged 0 stayed where the potentials put them, and those tagged 2 moved as one body. The undoped stacks' and crystalline oxides' values were calculated beforehand in the DFT code, with the same PAW files. A threshold shift is the vacuum step of a blank, which is the same stack with a layer of HfO₂, less this stack's.", "check_against_measurements": "This method missed its check: for six elements, differences between mean shifts were 0.32 V off, where 0.25 was allowed and predicting no change gives 0.44. That supports a large change's direction, and not its size. The other quantities are unchecked. No measured shift was compared for Be. No measured shift was compared for Ga.", "limits": "There is no silicon channel, gate metal or fixed charge, and the layer was put at the interface by hand. The potentials have no explicit long-range electrostatics. PET-MAD's energies favour large dipoles more than r²SCAN's do, so it probably exaggerates differences between layers. The slab's free faces can set its gap. The melt's height is fixed by an assumed volume for each oxide, which the added thickness mostly repeats.", "note": "This is one small glass. Its step scatters from glass to glass by 0.6 to 1.2 V, depending on the layer, so only the mean of many is a prediction. A state's shares are as the DFT code divides it among the atoms, and another division would give other shares.", "zero_of_the_shifts": "The blank only adds HfO₂ to HfO₂, which should shift nothing, yet its vacuum step lies 0.26 ± 0.05 V from that of the stack with no layer, for an unknown cause. So the zero of these shifts is unsure by about that much, and those from the blank were mostly more negative than the measured ones.", "threshold_shift_of_all_cells_V": {"mean": 0.163, "standard_error": 0.08, "cells": 128, "mean_from_the_stack_with_no_layer": 0.428}, "r2SCAN": {"vacuum_step_hafnia_less_silica_eV": -2.375, "slab_gap_eV": 3.46, "highest_filled_state_shares": {"O": 0.94, "Si": 0.01, "Hf": 0.02, "Ga": 0.0, "Be": 0.03}, "lowest_empty_state_shares": {"O": 0.4, "Si": 0.0, "Hf": 0.6, "Ga": 0.0, "Be": 0.0}, "threshold_shift_V": 0.447, "largest_force_left_eV_per_angstrom": 0.106, "dopants": {"Be": {"effective_coordination_number": 2.86, "oxygen_bond_angstrom": 1.545, "share_of_its_oxygens_on_Si": 0.83, "share_of_its_oxygens_on_Hf": 0.5}, "Ga": {"effective_coordination_number": 4.22, "oxygen_bond_angstrom": 1.882, "share_of_its_oxygens_on_Si": 0.37, "share_of_its_oxygens_on_Hf": 0.53}}, "Si_O_Si_bridges": 40, "oxygens_on_one_Si": 16, "O_O_bonds": 0}, "structure_from_the_learned_potentials": {"cell_angstrom": [10.5, 10.5, 28.0], "elements": "O O O O Si O O Si Si Si O O Si O O O O Si Si O O O O O Si Si O Si O O O O O Si Si Si O Si Si Si Si O O O O O O Si O O O O O O O O O O Si Si Si O O Si O O Si O O O Si O O O O O Hf O O Hf O O O O Hf O O O O O O O Hf O Hf O Hf O O Hf O O Hf Hf Hf Hf O Hf Hf O O Hf O O Hf O O O O O O Hf Hf O Hf O O O O O Hf Hf Hf O O Hf O Hf O O Hf O O O Ga Ga O O O O O Ga O Ga Be Ga O O Be O O Ga O", "tags": "1011010000011000100100010110010101111111100011011001010111101110100100012111122221221221111122111222111211122112121221212111211212122222122112221111111111111111111", "positions_angstrom": [[2.936, 7.196, 9.597], [8.428, 9.501, 7.256], [1.204, 2.536, 9.52], [5.229, 2.763, 9.528], [6.46, 1.243, 5.78], [7.394, 6.09, 11.047], [7.334, 5.438, 5.497], [0.918, 10.482, 6.294], [5.293, 10.36, 8.025], [8.407, 6.592, 5.955], [3.147, 2.494, 5.863], [3.192, 9.672, 11.812], [6.831, 7.618, 10.974], [2.041, 4.934, 5.833], [6.105, 4.55, 7.747], [6.341, 0.931, 7.372], [4.964, 10.295, 9.625], [0.314, 2.493, 8.107], [7.405, 8.448, 7.952], [2.219, 10.29, 9.508], [0.814, 1.424, 7.016], [8.409, 8.034, 5.125], [5.873, 8.886, 7.563], [4.716, 5.263, 9.901], [0.693, 5.272, 6.701], [4.005, 6.499, 10.608], [1.625, 9.31, 14.069], [3.574, 0.929, 5.908], [9.287, 2.164, 8.5], [6.834, 3.32, 14.638], [3.861, 0.274, 7.384], [5.174, 7.547, 10.958], [2.281, 0.068, 5.396], [0.781, 9.645, 9.102], [3.148, 5.271, 15.485], [1.53, 5.4, 11.895], [1.397, 1.247, 12.097], [1.364, 6.829, 9.377], [9.078, 1.329, 9.905], [6.722, 2.342, 15.864], [3.54, 10.433, 10.391], [7.872, 6.982, 7.447], [10.147, 10.115, 5.346], [5.003, 0.852, 5.11], [7.227, 8.324, 12.376], [0.53, 8.17, 9.675], [0.218, 3.897, 7.366], [2.849, 0.646, 12.509], [3.735, 1.382, 11.225], [9.927, 5.966, 5.93], [1.153, 6.205, 7.928], [6.467, 5.666, 13.525], [7.592, 0.254, 5.12], [0.863, 4.537, 18.574], [3.555, 4.084, 7.874], [7.572, 1.025, 10.308], [3.095, 5.907, 11.857], [8.942, 5.02, 12.949], [0.836, 2.472, 11.147], [6.264, 4.364, 6.115], [7.478, 5.04, 12.294], [10.056, 0.028, 9.655], [0.85, 5.776, 10.484], [4.898, 4.13, 8.787], [9.738, 2.227, 11.116], [6.743, 2.852, 5.665], [3.355, 4.049, 6.248], [2.085, 4.113, 15.23], [0.94, 9.397, 7.498], [4.732, 4.597, 5.56], [8.635, 9.6, 5.647], [7.385, 8.347, 9.601], [4.56, 9.536, 21.075], [8.494, 9.516, 17.19], [9.823, 4.34, 15.645], [3.269, 4.499, 19.3], [6.06, 1.974, 11.197], [7.328, 0.789, 22.834], [2.03, 9.534, 20.869], [0.788, 2.536, 22.457], [7.328, 7.792, 22.846], [0.16, 2.624, 17.383], [7.328, 4.285, 22.841], [4.885, 4.29, 22.883], [4.683, 4.427, 17.827], [4.885, 7.784, 22.886], [4.564, 2.538, 21.07], [7.973, 7.834, 19.24], [8.487, 0.86, 19.148], [8.572, 4.132, 19.056], [3.167, 5.858, 17.092], [0.616, 7.654, 18.422], [6.033, 2.537, 22.463], [9.807, 9.535, 21.078], [4.621, 7.765, 16.63], [8.023, 1.752, 16.681], [7.176, 2.531, 18.798], [4.886, 0.788, 22.886], [7.279, 6.045, 20.885], [6.032, 9.536, 22.467], [8.581, 7.262, 14.966], [2.356, 1.084, 16.769], [9.796, 0.703, 17.24], [0.783, 6.037, 22.459], [1.901, 2.332, 18.587], [1.976, 6.148, 18.825], [3.184, 0.568, 19.183], [3.445, 7.786, 21.354], [6.028, 6.037, 22.467], [0.169, 1.256, 15.235], [5.923, 0.961, 18.718], [8.692, 7.788, 21.368], [3.204, 6.744, 14.808], [7.278, 9.538, 20.881], [7.338, 5.939, 18.807], [4.562, 6.038, 21.067], [10.14, 4.29, 22.888], [0.486, 6.895, 15.596], [2.082, 7.79, 22.833], [6.044, 4.298, 19.297], [9.808, 6.04, 21.073], [9.68, 7.833, 16.776], [7.191, 9.692, 18.74], [3.196, 9.254, 16.924], [3.448, 4.288, 21.351], [3.143, 7.833, 19.217], [8.893, 6.089, 17.497], [2.035, 2.539, 20.869], [0.494, 9.571, 16.755], [2.082, 4.283, 22.826], [1.83, 9.416, 18.55], [3.45, 0.787, 21.352], [8.696, 4.288, 21.366], [10.141, 0.788, 22.886], [9.811, 2.54, 21.074], [0.787, 9.534, 22.458], [0.65, 0.626, 18.834], [8.698, 0.788, 21.363], [2.081, 0.784, 22.822], [5.747, 6.357, 17.668], [4.318, 0.572, 17.425], [2.032, 6.043, 20.873], [10.139, 7.785, 22.89], [7.284, 2.542, 20.88], [0.612, 3.017, 15.49], [9.721, 5.803, 14.4], [6.283, 3.319, 17.117], [5.711, 8.068, 15.127], [5.492, 1.217, 15.698], [3.294, 0.901, 14.041], [5.559, 9.221, 17.702], [6.999, 7.506, 13.983], [1.342, 3.788, 11.981], [1.665, 0.053, 15.367], [4.89, 1.078, 14.179], [1.63, 7.552, 14.27], [4.683, 4.699, 15.495], [3.802, 2.627, 17.762], [5.961, 4.564, 14.535], [0.873, 6.189, 13.183], [5.705, 1.187, 12.958], [9.827, 4.43, 17.579], [6.87, 3.641, 11.802]]}, "structure_after_r2SCAN": {"cell_angstrom": [10.5, 10.5, 28.0], "elements": "O O O O Si O O Si Si Si O O Si O O O O Si Si O O O O O Si Si O Si O O O O O Si Si Si O Si Si Si Si O O O O O O Si O O O O O O O O O O Si Si Si O O Si O O Si O O O Si O O O O O Hf O O Hf O O O O Hf O O O O O O O Hf O Hf O Hf O O Hf O O Hf Hf Hf Hf O Hf Hf O O Hf O O Hf O O O O O O Hf Hf O Hf O O O O O Hf Hf Hf O O Hf O Hf O O Hf O O O Ga Ga O O O O O Ga O Ga Be Ga O O Be O O Ga O", "tags": "1011010000011000100100010110010101111111100011011001010111101110100100012111122221221221111122111222111211122112121221212111211212122222122112221111111111111111111", "positions_angstrom": [[2.985, 7.166, 9.58], [8.428, 9.501, 7.256], [1.206, 2.537, 9.523], [5.19, 2.731, 9.483], [6.46, 1.243, 5.78], [7.468, 6.132, 10.924], [7.334, 5.438, 5.497], [0.918, 10.482, 6.294], [5.293, 10.36, 8.025], [8.407, 6.592, 5.955], [3.147, 2.494, 5.863], [3.231, 9.64, 11.752], [6.869, 7.644, 10.918], [2.041, 4.934, 5.833], [6.105, 4.55, 7.747], [6.341, 0.931, 7.372], [5.001, 10.303, 9.627], [0.314, 2.493, 8.107], [7.405, 8.448, 7.952], [2.24, 10.304, 9.477], [0.814, 1.424, 7.016], [8.409, 8.034, 5.125], [5.873, 8.886, 7.563], [4.77, 5.244, 9.92], [0.693, 5.272, 6.701], [4.052, 6.487, 10.599], [1.677, 9.374, 13.894], [3.574, 0.929, 5.908], [9.287, 2.164, 8.5], [6.928, 3.346, 14.41], [3.861, 0.274, 7.384], [5.213, 7.54, 10.958], [2.281, 0.068, 5.396], [0.806, 9.639, 9.098], [3.266, 5.337, 15.255], [1.57, 5.37, 11.847], [1.401, 1.227, 12.088], [1.406, 6.824, 9.363], [9.099, 1.311, 9.888], [6.843, 2.381, 15.642], [3.563, 10.442, 10.351], [7.872, 6.982, 7.447], [10.147, 10.115, 5.346], [5.003, 0.852, 5.11], [7.314, 8.371, 12.287], [0.594, 8.169, 9.702], [0.218, 3.897, 7.366], [2.847, 0.59, 12.462], [3.722, 1.374, 11.207], [9.927, 5.966, 5.93], [1.153, 6.205, 7.928], [6.574, 5.707, 13.382], [7.592, 0.254, 5.12], [0.994, 4.585, 18.371], [3.555, 4.084, 7.874], [7.589, 0.995, 10.256], [3.135, 5.868, 11.835], [9.027, 5.023, 12.784], [0.835, 2.452, 11.141], [6.264, 4.364, 6.115], [7.559, 5.055, 12.138], [10.083, 0.018, 9.654], [0.901, 5.737, 10.44], [4.898, 4.13, 8.787], [9.739, 2.2, 11.118], [6.743, 2.852, 5.665], [3.355, 4.049, 6.248], [2.211, 4.171, 15.0], [0.94, 9.397, 7.498], [4.732, 4.597, 5.56], [8.635, 9.6, 5.647], [7.408, 8.408, 9.582], [4.695, 9.593, 20.829], [8.6, 9.598, 16.945], [9.968, 4.398, 15.427], [3.407, 4.578, 19.069], [6.099, 1.976, 11.107], [7.464, 0.846, 22.588], [2.166, 9.591, 20.622], [0.924, 2.593, 22.211], [7.463, 7.849, 22.6], [0.288, 2.692, 17.15], [7.463, 4.342, 22.595], [5.02, 4.347, 22.637], [4.812, 4.478, 17.599], [5.02, 7.841, 22.64], [4.699, 2.595, 20.824], [8.133, 7.889, 18.969], [8.622, 0.914, 18.914], [8.714, 4.175, 18.834], [3.278, 5.901, 16.866], [0.73, 7.733, 18.274], [6.168, 2.594, 22.217], [9.942, 9.592, 20.832], [4.701, 7.811, 16.462], [8.15, 1.821, 16.468], [7.311, 2.586, 18.55], [5.022, 0.846, 22.64], [7.415, 6.102, 20.639], [6.167, 9.593, 22.22], [8.713, 7.3, 14.804], [2.461, 1.152, 16.61], [9.926, 0.77, 17.022], [0.918, 6.094, 22.213], [2.024, 2.4, 18.356], [2.088, 6.212, 18.584], [3.318, 0.622, 18.975], [3.58, 7.843, 21.108], [6.163, 6.094, 22.22], [0.311, 1.306, 15.038], [6.064, 1.023, 18.49], [8.828, 7.845, 21.122], [3.316, 6.823, 14.605], [7.413, 9.595, 20.635], [7.463, 5.986, 18.566], [4.697, 6.095, 20.82], [10.276, 4.347, 22.642], [0.637, 6.987, 15.501], [2.217, 7.846, 22.586], [6.184, 4.346, 19.062], [9.944, 6.097, 20.827], [9.787, 7.893, 16.618], [7.316, 9.752, 18.493], [3.292, 9.333, 16.687], [3.583, 4.344, 21.105], [3.294, 7.881, 18.957], [9.021, 6.11, 17.278], [2.17, 2.596, 20.622], [0.609, 9.631, 16.584], [2.217, 4.34, 22.58], [1.942, 9.488, 18.342], [3.585, 0.844, 21.106], [8.831, 4.346, 21.12], [10.277, 0.845, 22.64], [9.946, 2.597, 20.828], [0.922, 9.591, 22.212], [0.772, 0.705, 18.636], [8.834, 0.845, 21.117], [2.217, 0.841, 22.576], [5.864, 6.408, 17.458], [4.44, 0.625, 17.229], [2.167, 6.1, 20.627], [10.274, 7.842, 22.644], [7.419, 2.599, 20.634], [0.738, 3.072, 15.236], [9.812, 5.847, 14.211], [6.407, 3.377, 16.881], [5.829, 8.114, 14.999], [5.611, 1.253, 15.532], [3.379, 0.883, 13.968], [5.651, 9.275, 17.524], [7.105, 7.529, 13.865], [1.342, 3.768, 11.992], [1.801, 0.1, 15.208], [4.972, 1.071, 14.053], [1.717, 7.621, 14.125], [4.791, 4.747, 15.283], [3.934, 2.682, 17.559], [6.058, 4.59, 14.338], [0.916, 6.228, 13.094], [5.789, 1.169, 12.85], [9.966, 4.473, 17.355], [6.921, 3.667, 11.651]]}, "run_times": ["melt and quench of 2 cells with the learned potential PET-MAD, 64 runs (163 atoms): 2,956 to 6,486 s each on 4 vCPUs (AMD EPYC).", "r²SCAN relaxation, 128 runs (163 atoms): 114 to 1,093 s each on 16 vCPUs (AMD EPYC, Intel Xeon).", "HSE06 single point, 4 runs (163 atoms): 380 to 1,127 s each on 16 vCPUs (AMD EPYC, Intel Xeon)."]}